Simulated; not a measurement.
{"formula": "K2Li14Pb3O14", "space_group": "Immm", "property": "relaxed structure and formation energy", "method": {"name": "r²SCAN", "program": "dft", "known_error": "On oxides and halides in our tests, it missed measured formation enthalpies by 0.07 eV per atom and volumes by 1% on average. Its competing phases and elements may have used one too. Put on one zero, their energies agreed within 0.13 meV per atom in nine of ten, but about one magnetic run in fifty ended in another state."}, "notes": ["A learned potential took the relaxation's first steps, and DFT finished it. No distortion of lower symmetry was looked for, except any that an order of spins or orbitals brings, so the crystal may be unstable against one.", "The values with spin–orbit coupling rest on a further run, with no atom moved. All the others leave it out. In our tests on four compounds of Pb, formation energies lay 0.12 eV per atom below measured enthalpies on average without the coupling, and 0.03 below with it.", "The hull is built from a list of measured and predicted phases of these elements, in the same method. Most of those were relaxed by a learned potential and then loosely by DFT, which in a few left the potential's cell as it was.", "Without spin–orbit coupling, which lowers free atoms of Tl, Pb, Bi and Po, the cohesive energy is too high.", "A label such as Li1 counts that element's sites, in the structure's order.", "The formation energy is relative to bcc K, bcc Li, fcc Pb and O₂ molecules.", "Our list of phases has no other structure of this formula, so none was compared.", "The gap in r²SCAN is typically 20 to 30% too narrow, by our tests."], "values": {"formation_energy_eV_per_atom": -1.761, "energy_above_hull_meV_per_atom": 0, "cohesive_energy_eV_per_atom": 3.94, "band_gap_eV": 2.57, "gap_is_direct": false, "least_direct_gap_eV": 2.71, "density_g_per_cm3": 4.61, "volume_Å3_per_atom": 11.15, "magnetic_order": "none", "formation_energy_with_spin_orbit_eV_per_atom": -1.74, "band_gap_with_spin_orbit_eV": 2.57, "least_direct_gap_with_spin_orbit_eV": 2.73, "dimensions_of_bonding": 3, "is_polar": false, "nearest_neighbours_Å": {"Li–O": 1.87, "Pb–O": 2.13, "K–O": 3.0}, "neighbours": {"K": "10 O (4 at 3.00, 2 at 3.20 and 4 at 3.46 Å), 6 Li (4 at 3.23 and 2 at 3.29 Å) and 2 Pb at 3.45 Å [2 more O at 3.99 Å]", "Li1": "4 O (2 at 1.91 and 2 at 1.94 Å) [LiO₄ tetrahedron, angles 100 to 117°]", "Li2": "4 O (1 at 1.87, 2 at 1.91 and 1 at 2.13 Å) [LiO₄ tetrahedron, uneven bonds, angles 102 to 121°]", "Li3": "4 O at 1.93 to 2.13 Å [LiO₄, with angles of 96 to 141°]", "Pb1": "6 O (2 at 2.14 and 4 at 2.20 Å) [PbO₆ octahedron, angles 85 to 95°]", "Pb2": "6 O (2 at 2.13, 2 at 2.15 and 2 at 2.38 Å)", "O1": "6 Li (2 at 1.94 and 4 at 2.13 Å) and 1 Pb at 2.14 Å", "O2": "3 Li (1 at 1.87 and 2 at 1.99 Å), 2 Pb at 2.20 and 2.38 Å and 2 K at 3.46 Å", "O3": "4 Li (1 at 1.91, 2 at 1.93 and 1 at 2.13 Å), 1 Pb at 2.15 Å and 2 K at 3.00 Å", "O4": "4 Li (2 at 1.91 and 2 at 1.95 Å), 1 Pb at 2.13 Å and 1 K at 3.20 Å"}, "shortest_distances_of_other_pairs_Å": {"Li–Li": 2.3, "Li–Pb": 2.87, "Pb–Pb": 3.48, "K–K": 3.55}, "lowest_mixture_of_other_formulas": [{"formula": "KLi3PbO4", "space_group": "P-1", "share_of_atoms": 0.545, "formation_energy_eV_per_atom": -1.682, "structure_is_from": "the Materials Project"}, {"formula": "Li8PbO6", "space_group": "R-3", "share_of_atoms": 0.455, "formation_energy_eV_per_atom": -1.846, "structure_is_from": "the Materials Project"}], "energy_above_that_mixture_meV_per_atom": -5}, "structure": {"cell": {"a": 7.247, "b": 7.946, "c": 12.783}, "sites": [["K", "4e", 0.2548, 0, 0], ["Li", "4g", 0, 0.3422, 0], ["Li", "8l", 0, 0.3553, 0.2699], ["Li", "16o", 0.2271, 0.3432, 0.1341], ["Pb", "2c", 0.5, 0.5, 0], ["Pb", "4i", 0, 0, 0.2277], ["O", "4f", 0.2044, 0.5, 0], ["O", "8l", 0, 0.1873, 0.3728], ["O", "8l", 0, 0.2162, 0.127], ["O", "8m", 0.292, 0, 0.2494]], "relaxed_in": "r²SCAN", "before_relaxation": {"source": "a calculated one from the Materials Project", "space_group": "Immm", "cell": {"a": 7.36, "b": 8.108, "c": 12.978}, "sites": [["K", "4e", 0.2533, 0, 0], ["Li", "4g", 0, 0.3415, 0], ["Li", "8l", 0, 0.3545, 0.2711], ["Li", "16o", 0.2275, 0.3444, 0.1345], ["Pb", "2c", 0.5, 0.5, 0], ["Pb", "4i", 0, 0, 0.2274], ["O", "4f", 0.2041, 0.5, 0], ["O", "8l", 0, 0.1856, 0.3726], ["O", "8l", 0, 0.2166, 0.1277], ["O", "8m", 0.2925, 0, 0.2481]]}}, "notes_on_the_results": {"notes": ["Through its 4 O, Li1 shares edges with 5 Li, and corners with 6 Li (Li–O–Li 116 to 117°) and 4 Pb. Through its 4 O, Li2 shares edges with 3 Li and 1 Pb, and corners with 5 Li (Li–O–Li 93 to 123°) and 3 Pb. Through its 4 O, Li3 shares edges with 3 Li and 2 Pb, and corners with 7 Li (Li–O–Li 93 to 171°) and 1 Pb. Through its 6 O, Pb1 shares edges with 8 Li and 2 Pb, and corners with 8 Li. Through its 6 O, Pb2 shares edges with 6 Li and 1 Pb, and corners with 10 Li. That count leaves out K.", "The relaxed crystal is itself among the listed phases, one from the Materials Project, and the Materials Project or the COD lists a sample in its space group.", "No moments survive from a start with parallel spins.", "The band gap is indirect, from the zone-boundary point k = (0.5, 0.5, 0.5) to Γ. The least direct gap lies at Γ. Here k is in the reciprocal axes of the conventional cell."]}, "run_times": {"relaxation_and_ground_state": ["The learned potential PET-MAD, first guess at the structure, which DFT may not use (33 atoms): 16 s on 4 vCPUs (Intel Xeon).", "r²SCAN single point, 2 runs (33 atoms): 12 s (16 k-points) and 26 s (32 k-points, spin-polarised) on 4 vCPUs (AMD EPYC).", "r²SCAN single point (33 atoms, 5×5×5 k-mesh): 11 s on 16 vCPUs (AMD EPYC).", "r²SCAN relaxation (33 atoms, 32 k-points, 5 steps): 12 s on 16 vCPUs (AMD EPYC).", "r²SCAN single point with band energies (33 atoms, 32 k-points, bands at 46 k-points): 12 s on 16 vCPUs (AMD EPYC).", "r²SCAN single point with band energies (33 atoms, 32 k-points, bands at 8 k-points): 16 s on 4 vCPUs (AMD EPYC).", "r²SCAN+SOC single point with band energies (33 atoms, 16 k-points, bands at 11 k-points): 15 s on 16 vCPUs (AMD EPYC).", "Together these used 18 vCPU-minutes."]}}